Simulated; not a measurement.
{"formula": "Zr4Co3Rh", "space_group": "Pm", "property": "orbital make-up of the electronic states", "method": {"name": "r²SCAN, with Löwdin's projections of the states", "program": "our DFT code", "known_error": "In our tests on 61 crystals, our DFT code and VASP agreed within 0.05 eV on a centre and 1 point on a share nine times in ten, but another choice of orbitals often changes a share by 10 to 60% of itself, and typically moves a centre by 0.1 eV, or by 0.3 for an early metal's d and 0.7 for a metal's p."}, "notes": ["Our DFT code projects the states on free atoms' orbitals, made orthogonal by Löwdin's method, and our own script averages over energy, so counts and shares are approximate.", "A shell's centre is the mean energy of the middle 80% of its filled states, over all its element's atoms, and its marks are the means around their 10% and 90% points. Its count includes its share of the bonds, so a formally empty shell has one too.", "Energies are from the Fermi level, and states are counted down to −12 eV, or −17 for Zr 4d. A shell may have gaps between its marks, so its centre is a mean and needn't be a level. Weight in a distant band can pull a mark far out, and the centre too.", "Densities of states are of both spins, and are converged to about 5%, except beside narrow peaks and in dips. Those at the Fermi level are averaged over about 0.1 eV, so beside a steep edge they take in its tail.", "The rest of the states lies in shells that aren't named, such as most elements' outer s, or in no orbital, as between the atoms. Most metals' empty p shells aren't projected on, so their neighbours' counts and shares take in part of that weight.", "The remaining notes are on the crystal's structure and ground state.", "r²SCAN puts the magnetic metals Cr, Fe and Co too low in energy beside many of their compounds, so one that has been made can seem unstable, most of all where that element is among its competing phases.", "r²SCAN can give a metal moments that are too large, or that the real one lacks, and can choose the wrong order."], "values": {"filled_shells": {"Zr 4d": {"electrons_per_atom": 3.1, "centre_eV": -2.26, "lower_mark_eV": -4.1, "upper_mark_eV": -0.5}, "Co 3d": {"electrons_per_atom": 7.9, "centre_eV": -1.79, "lower_mark_eV": -3.1, "upper_mark_eV": -0.8}, "Rh 4d": {"electrons_per_atom": 8.3, "centre_eV": -3.11, "lower_mark_eV": -4.2, "upper_mark_eV": -1.3}}, "states_at_the_fermi_level_per_eV_per_atom": 0.54, "mean_states_per_eV_per_atom_in_ranges_from_the_fermi_level": {"−1.5 to 0 eV": 1.35, "−0.3 to 0 eV": 0.67, "0 to 0.3 eV": 0.64, "0 to 1.5 eV": 0.75}, "shares_at_the_fermi_level_percent": {"Zr 4d": 51, "Co 3d": 27, "Rh 4d": 4, "the rest": 18}, "states_at_the_fermi_level_per_eV_per_atom_of_its_element": {"Zr 4d": 0.55, "Co 3d": 0.4, "Rh 4d": 0.17}}, "structure": {"cell": {"a": 5.133, "b": 4.313, "c": 6.047, "beta": 90.83}, "sites": [["Zr", "1a", 0, 0, 0], ["Zr", "1a", 0.2354, 0, 0.5149], ["Zr", "1b", 0.507, 0.5, 0.1501], ["Zr", "1b", 0.7204, 0.5, 0.6593], ["Co", "1a", 0.5223, 0, 0.8788], ["Co", "1a", 0.7, 0, 0.3801], ["Co", "1b", 0.2045, 0.5, 0.7863], ["Rh", "1b", 0.0252, 0.5, 0.2868]], "relaxed_in": "r²SCAN", "starting_structure": "a calculated one from the Open Quantum Materials Database"}, "ground_state": {"method": "r²SCAN", "program": "our DFT code", "energy_above_hull_meV_per_atom": 104, "magnetic_order": "ferrimagnetic"}, "notes_on_the_results": {"notes": ["Within 1.5 eV of the Fermi level the density of states, per eV and atom and averaged over about 0.1 eV, is highest (2.25) at −1.30 eV. Within 1.5 eV of the Fermi level it is lowest (0.54) at +0.05 eV."]}, "run_times": {"this_property": ["Our DFT code, r²SCAN single point with density of states (8 atoms, 336 k-points, 2,145-point k-mesh for the density of states, spin-polarised): 3.3 min on 16 vCPUs (AMD EPYC)."]}}